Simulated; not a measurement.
{"material": "amorphous Al₂Mg₂O₅ on GaN", "family": "amorphous insulators on GaN and silicon carbide", "design": {"channel": "GaN", "host": "Mg", "guest": "Al", "share": 0.5, "nitrogen": 0}, "what": "one periodic stack of amorphous Al₂Mg₂O₅ and GaN(0001), with two interfaces", "formula": "Al30Ga120Mg30H18N120O84", "method": "Quenched from the melt with the learned potential PET-MAD, and partly relaxed in r²SCAN with the channel's inner planes held. The barriers use this stack's line-up, HSE06 edges for the channel, and dielectric-dependent PBE0 edges for the vibrating glass. The channel is two mirrored halves, whose backs are capped with hydrogen and face each other across a gap.", "check_against_measurements": {"summary": "Barriers for holes were compared with 18 photoemission values from three groups, mostly of simple oxides on GaN. A change of insulator within one group's values was 0.63 eV off, against 1.03 eV for predicting no change, but among the metal oxides alone it was hardly better than predicting no change. Barriers for electrons failed the same check (1.6 eV off, no better than no change), and oxynitrides, the interface's own dipole and the other properties are unchecked.", "properties": {"barrier for holes": {"bar": "missed, with an error in a change of 0.63 eV, where 0.5 was allowed and predicting no change gives 1.03", "least_change_taken_as_resolved": "0.65 eV"}}, "failed": {"barrier for electrons": "an error in a change of 1.63 eV, against a bar of 0.50 and 1.60 for predicting no change"}}, "known_limit": "Against 12 measured cases on GaN and SiC, ten of this method's conduction edges were within about 0.8 eV, as often high as low. MgO's was about 3 eV too low, and that of an oxide of Al and Ti 1.5 eV too high. So a change in the barrier for electrons between insulators was no better than predicting none.", "caveats": ["By our own rule, a cell is partly crystallised if its cations' strongest Bragg peak is over half a perfect crystal's. Glassy ones have 0.15 to 0.4 of it, and some lie between.", "The hybrid's gaps of these glasses can miss those of real films by about 2 eV either way. Silica's is 9.9 eV against a measured 8.9 (Afanas'ev and Stesmans, 2000), and MgO's barriers on GaN are 2.3 eV for holes and 0.1 for electrons, against a measured 1.2 and 2.8 (Supardan and colleagues, 2019)."], "against_photoemission": "This very pair wasn't compared. In the check's Al₂O₃ on GaN, the insulator's conduction edge over the channel's valence edge is 0.13 eV above the median of 3 series of measurements (whose values span 0.8 eV), and the barrier for holes is within 0.1 eV of the median of 2 series of measurements (whose values span 0.8 eV). In the check's Al₀.₆₄Ti₀.₃₆O₁.₆₈ on GaN, the insulator's conduction edge over the channel's valence edge is 1.55 eV above one group's measured value, and the barrier for holes is 0.66 eV above one group's measured value. In the check's MgO on GaN, the insulator's conduction edge over the channel's valence edge is 2.91 eV below one group's measured value, and the barrier for holes is 1.12 eV above one group's measured value. This design may miss by another amount.", "quench_ps": 13.8, "partly_crystallised": false, "strongest_bragg_peak_of_the_cations": 0.315, "barriers_ev": {"electrons": 2.157, "holes": 1.282}, "r2scan_gap_at_one_k_point_ev": 1.972, "largest_force_left_ev_angstrom": 0.074, "structure_from_learned_potential": {"lattice_angstrom": [[9.567, 5.524, 0.0], [-9.567, 5.524, 0.0], [0.0, 0.0, 46.206]], "sites_fractional": [["Ga", 0.9959, 0.4989, 0.6076], ["Ga", 0.1671, 0.8311, 0.6062], ["Ga", 0.0027, 0.0017, 0.6065], ["Ga", 0.171, 0.3356, 0.6077], ["Ga", 0.3348, 0.6659, 0.6054], ["Ga", 0.3328, 0.1641, 0.6075], ["Ga", 0.4975, 0.4967, 0.6067], ["Ga", 0.6669, 0.8306, 0.607], ["Ga", 0.5038, 0.002, 0.609], ["Ga", 0.6729, 0.3395, 0.6067], ["Ga", 0.8341, 0.6681, 0.6059], ["Ga", 0.8337, 0.165, 0.6085], ["N", 0.1661, 0.6635, 0.593], ["N", 0.337, 0.0002, 0.5941], ["N", 0.1689, 0.1678, 0.5935], ["N", 0.3339, 0.4991, 0.5924], ["N", 0.5018, 0.8361, 0.5938], ["N", 0.4989, 0.3301, 0.5938], ["N", 0.6645, 0.6631, 0.5929], ["N", 0.8347, 0.9989, 0.5935], ["N", 0.6683, 0.1682, 0.5942], ["N", 0.8358, 0.5036, 0.5917], ["N", 0.0017, 0.8355, 0.593], ["N", 0.0013, 0.3325, 0.595], ["Ga", 0.1661, 0.6658, 0.5509], ["Ga", 0.3345, 0.0003, 0.5513], ["Ga", 0.1672, 0.167, 0.551], ["Ga", 0.3334, 0.4996, 0.5505], ["Ga", 0.5005, 0.8342, 0.5511], ["Ga", 0.4999, 0.3328, 0.5512], ["Ga", 0.6663, 0.6661, 0.5508], ["Ga", 0.8335, 1.0, 0.5512], ["Ga", 0.6667, 0.1666, 0.5515], ["Ga", 0.8338, 0.5005, 0.5503], ["Ga", 0.0002, 0.8337, 0.5507], ["Ga", 0.0002, 0.3332, 0.5517], ["N", 0.0, 0.5, 0.5372], ["N", 0.1667, 0.8333, 0.5372], ["N", 0.0, 0.0, 0.5372], ["N", 0.1667, 0.3333, 0.5372], ["N", 0.3333, 0.6667, 0.5372], ["N", 0.3333, 0.1667, 0.5372], ["N", 0.5, 0.5, 0.5372], ["N", 0.6667, 0.8333, 0.5372], ["N", 0.5, 0.0, 0.5372], ["N", 0.6667, 0.3333, 0.5372], ["N", 0.8333, 0.6667, 0.5372], ["N", 0.8333, 0.1667, 0.5372], ["Ga", 0.0, 0.5, 0.4948], ["Ga", 0.1667, 0.8333, 0.4948], ["Ga", 0.0, 0.0, 0.4948], ["Ga", 0.1667, 0.3333, 0.4948], ["Ga", 0.3333, 0.6667, 0.4948], ["Ga", 0.3333, 0.1667, 0.4948], ["Ga", 0.5, 0.5, 0.4948], ["Ga", 0.6667, 0.8333, 0.4948], ["Ga", 0.5, 0.0, 0.4948], ["Ga", 0.6667, 0.3333, 0.4948], ["Ga", 0.8333, 0.6667, 0.4948], ["Ga", 0.8333, 0.1667, 0.4948], ["N", 0.1667, 0.6667, 0.481], ["N", 0.3333, 1.0, 0.481], ["N", 0.1667, 0.1667, 0.481], ["N", 0.3333, 0.5, 0.481], ["N", 0.5, 0.8333, 0.481], ["N", 0.5, 0.3333, 0.481], ["N", 0.6667, 0.6667, 0.481], ["N", 0.8333, 1.0, 0.481], ["N", 0.6667, 0.1667, 0.481], ["N", 0.8333, 0.5, 0.481], ["N", 0.0, 0.8333, 0.481], ["N", 1.0, 0.3333, 0.481], ["Ga", 0.1667, 0.6667, 0.4386], ["Ga", 0.3333, 1.0, 0.4386], ["Ga", 0.1667, 0.1667, 0.4386], ["Ga", 0.3333, 0.5, 0.4386], ["Ga", 0.5, 0.8333, 0.4386], ["Ga", 0.5, 0.3333, 0.4386], ["Ga", 0.6667, 0.6667, 0.4386], ["Ga", 0.8333, 1.0, 0.4386], ["Ga", 0.6667, 0.1667, 0.4386], ["Ga", 0.8333, 0.5, 0.4386], ["Ga", 0.0, 0.8333, 0.4386], ["Ga", 1.0, 0.3333, 0.4386], ["N", 0.0, 0.5, 0.4247], ["N", 0.1667, 0.8333, 0.4247], ["N", 0.0, 0.0, 0.4247], ["N", 0.1667, 0.3333, 0.4247], ["N", 0.3333, 0.6667, 0.4247], ["N", 0.3333, 0.1667, 0.4247], ["N", 0.5, 0.5, 0.4247], ["N", 0.6667, 0.8333, 0.4247], ["N", 0.5, 0.0, 0.4247], ["N", 0.6667, 0.3333, 0.4247], ["N", 0.8333, 0.6667, 0.4247], ["N", 0.8333, 0.1667, 0.4247], ["Ga", 0.0, 0.5, 0.3824], ["Ga", 0.1667, 0.8333, 0.3824], ["Ga", 0.0, 0.0, 0.3824], ["Ga", 0.1667, 0.3333, 0.3824], ["Ga", 0.3333, 0.6667, 0.3824], ["Ga", 0.3333, 0.1667, 0.3824], ["Ga", 0.5, 0.5, 0.3824], ["Ga", 0.6667, 0.8333, 0.3824], ["Ga", 0.5, 0.0, 0.3824], ["Ga", 0.6667, 0.3333, 0.3824], ["Ga", 0.8333, 0.6667, 0.3824], ["Ga", 0.8333, 0.1667, 0.3824], ["N", 0.1667, 0.6667, 0.3685], ["N", 0.3333, 1.0, 0.3685], ["N", 0.1667, 0.1667, 0.3685], ["N", 0.3333, 0.5, 0.3685], ["N", 0.5, 0.8333, 0.3685], ["N", 0.5, 0.3333, 0.3685], ["N", 0.6667, 0.6667, 0.3685], ["N", 0.8333, 1.0, 0.3685], ["N", 0.6667, 0.1667, 0.3685], ["N", 0.8333, 0.5, 0.3685], ["N", 0.0, 0.8333, 0.3685], ["N", 1.0, 0.3333, 0.3685], ["H", 0.3333, 1.0, 0.3465], ["H", 0.1667, 0.1667, 0.3465], ["H", 0.3333, 0.5, 0.3465], ["H", 0.5, 0.8333, 0.3465], ["H", 0.6667, 0.6667, 0.3465], ["H", 0.6667, 0.1667, 0.3465], ["H", 0.8333, 0.5, 0.3465], ["H", 0.0, 0.8333, 0.3465], ["H", 1.0, 0.3333, 0.3465], ["Ga", 0.0016, 0.4994, 0.9984], ["Ga", 0.1679, 0.8329, 0.0002], ["Ga", 0.0051, 0.0027, 0.0007], ["Ga", 0.1689, 0.3336, 0.002], ["Ga", 0.3344, 0.6618, 0.9981], ["Ga", 0.3319, 0.1662, 0.0005], ["Ga", 0.5008, 0.5023, 0.999], ["Ga", 0.6678, 0.8319, 0.0021], ["Ga", 0.496, 0.9944, 0.0021], ["Ga", 0.6625, 0.3298, 0.0021], ["Ga", 0.8337, 0.6671, 0.0003], ["Ga", 0.8336, 0.1636, 0.0023], ["N", 0.1673, 0.6654, 0.0125], ["N", 0.3315, 0.9992, 0.0142], ["N", 0.1677, 0.1667, 0.0152], ["N", 0.336, 0.4999, 0.0145], ["N", 0.4982, 0.8287, 0.0142], ["N", 0.4983, 0.335, 0.0136], ["N", 0.6676, 0.6643, 0.0142], ["N", 0.8369, 0.9986, 0.0144], ["N", 0.6637, 0.162, 0.0151], ["N", 0.8341, 0.4999, 0.013], ["N", 0.0011, 0.832, 0.0136], ["N", 0.0009, 0.3339, 0.0138], ["Ga", 0.1671, 0.6662, 0.0555], ["Ga", 0.3329, 1.0, 0.0566], ["Ga", 0.167, 0.1668, 0.0569], ["Ga", 0.3344, 0.5006, 0.0563], ["Ga", 0.4991, 0.8319, 0.0564], ["Ga", 0.4995, 0.3341, 0.0562], ["Ga", 0.6665, 0.6656, 0.0565], ["Ga", 0.8342, 0.9999, 0.0567], ["Ga", 0.6661, 0.1658, 0.057], ["Ga", 0.8342, 0.5004, 0.056], ["Ga", 0.0004, 0.8332, 0.0562], ["Ga", 0.0005, 0.3341, 0.0563], ["N", 0.0, 0.5, 0.0701], ["N", 0.1667, 0.8333, 0.0701], ["N", 0.0, 0.0, 0.0701], ["N", 0.1667, 0.3333, 0.0701], ["N", 0.3333, 0.6667, 0.0701], ["N", 0.3333, 0.1667, 0.0701], ["N", 0.5, 0.5, 0.0701], ["N", 0.6667, 0.8333, 0.0701], ["N", 0.5, 0.0, 0.0701], ["N", 0.6667, 0.3333, 0.0701], ["N", 0.8333, 0.6667, 0.0701], ["N", 0.8333, 0.1667, 0.0701], ["Ga", 0.0, 0.5, 0.1124], ["Ga", 0.1667, 0.8333, 0.1124], ["Ga", 0.0, 0.0, 0.1124], ["Ga", 0.1667, 0.3333, 0.1124], ["Ga", 0.3333, 0.6667, 0.1124], ["Ga", 0.3333, 0.1667, 0.1124], ["Ga", 0.5, 0.5, 0.1124], ["Ga", 0.6667, 0.8333, 0.1124], ["Ga", 0.5, 0.0, 0.1124], ["Ga", 0.6667, 0.3333, 0.1124], ["Ga", 0.8333, 0.6667, 0.1124], ["Ga", 0.8333, 0.1667, 0.1124], ["N", 0.1667, 0.6667, 0.1263], ["N", 0.3333, 1.0, 0.1263], ["N", 0.1667, 0.1667, 0.1263], ["N", 0.3333, 0.5, 0.1263], ["N", 0.5, 0.8333, 0.1263], ["N", 0.5, 0.3333, 0.1263], ["N", 0.6667, 0.6667, 0.1263], ["N", 0.8333, 1.0, 0.1263], ["N", 0.6667, 0.1667, 0.1263], ["N", 0.8333, 0.5, 0.1263], ["N", 0.0, 0.8333, 0.1263], ["N", 1.0, 0.3333, 0.1263], ["Ga", 0.1667, 0.6667, 0.1686], ["Ga", 0.3333, 1.0, 0.1686], ["Ga", 0.1667, 0.1667, 0.1686], ["Ga", 0.3333, 0.5, 0.1686], ["Ga", 0.5, 0.8333, 0.1686], ["Ga", 0.5, 0.3333, 0.1686], ["Ga", 0.6667, 0.6667, 0.1686], ["Ga", 0.8333, 1.0, 0.1686], ["Ga", 0.6667, 0.1667, 0.1686], ["Ga", 0.8333, 0.5, 0.1686], ["Ga", 0.0, 0.8333, 0.1686], ["Ga", 1.0, 0.3333, 0.1686], ["N", 0.0, 0.5, 0.1825], ["N", 0.1667, 0.8333, 0.1825], ["N", 0.0, 0.0, 0.1825], ["N", 0.1667, 0.3333, 0.1825], ["N", 0.3333, 0.6667, 0.1825], ["N", 0.3333, 0.1667, 0.1825], ["N", 0.5, 0.5, 0.1825], ["N", 0.6667, 0.8333, 0.1825], ["N", 0.5, 0.0, 0.1825], ["N", 0.6667, 0.3333, 0.1825], ["N", 0.8333, 0.6667, 0.1825], ["N", 0.8333, 0.1667, 0.1825], ["Ga", 0.0, 0.5, 0.2248], ["Ga", 0.1667, 0.8333, 0.2248], ["Ga", 0.0, 0.0, 0.2248], ["Ga", 0.1667, 0.3333, 0.2248], ["Ga", 0.3333, 0.6667, 0.2248], ["Ga", 0.3333, 0.1667, 0.2248], ["Ga", 0.5, 0.5, 0.2248], ["Ga", 0.6667, 0.8333, 0.2248], ["Ga", 0.5, 0.0, 0.2248], ["Ga", 0.6667, 0.3333, 0.2248], ["Ga", 0.8333, 0.6667, 0.2248], ["Ga", 0.8333, 0.1667, 0.2248], ["N", 0.1667, 0.6667, 0.2387], ["N", 0.3333, 1.0, 0.2387], ["N", 0.1667, 0.1667, 0.2387], ["N", 0.3333, 0.5, 0.2387], ["N", 0.5, 0.8333, 0.2387], ["N", 0.5, 0.3333, 0.2387], ["N", 0.6667, 0.6667, 0.2387], ["N", 0.8333, 1.0, 0.2387], ["N", 0.6667, 0.1667, 0.2387], ["N", 0.8333, 0.5, 0.2387], ["N", 0.0, 0.8333, 0.2387], ["N", 1.0, 0.3333, 0.2387], ["H", 0.3333, 1.0, 0.2608], ["H", 0.1667, 0.1667, 0.2608], ["H", 0.3333, 0.5, 0.2608], ["H", 0.5, 0.8333, 0.2608], ["H", 0.6667, 0.6667, 0.2608], ["H", 0.6667, 0.1667, 0.2608], ["H", 0.8333, 0.5, 0.2608], ["H", 0.0, 0.8333, 0.2608], ["H", 1.0, 0.3333, 0.2608], ["O", 0.3317, 0.1653, 0.9604], ["O", 0.1394, 0.1903, 0.6996], ["Mg", 0.878, 0.1568, 0.9044], ["O", 0.9555, 0.6018, 0.7895], ["O", 0.1652, 0.7259, 0.7425], ["O", 0.8139, 0.1338, 0.6476], ["Al", 0.7815, 0.2407, 0.7255], ["Al", 0.6207, 0.395, 0.7204], ["Al", 0.9688, 0.4434, 0.7939], ["O", 0.6834, 0.7184, 0.9069], ["O", 0.2066, 0.8874, 0.7948], ["O", 0.1651, 0.9508, 0.6978], ["O", 0.6786, 0.9737, 0.6928], ["Al", 0.0289, 0.9986, 0.8882], ["Mg", 0.2636, 0.8985, 0.8802], ["O", 0.4048, 0.0205, 0.9124], ["Mg", 0.5105, 0.3307, 0.6639], ["Al", 0.2003, 0.1898, 0.9433], ["O", 0.6585, 0.3079, 0.9625], ["Al", 0.1456, 0.7921, 0.7098], ["O", 0.6298, 0.5368, 0.7406], ["O", 0.3361, 0.3466, 0.9173], ["Al", 0.8058, 0.5808, 0.8109], ["O", 0.6873, 0.2312, 0.694], ["O", 0.1602, 0.8347, 0.9584], ["Al", 0.8274, 0.1075, 0.7803], ["O", 0.4992, 0.1047, 0.7967], ["O", 0.6897, 0.8005, 0.8473], ["Mg", 0.5004, 0.813, 0.6709], ["O", 0.0819, 0.1435, 0.9126], ["Mg", 0.5287, 0.6308, 0.7297], ["O", 0.4187, 0.5633, 0.8603], ["O", 0.4874, 0.64, 0.6895], ["Mg", 0.1615, 0.6465, 0.6634], ["Mg", 0.0797, 0.0942, 0.7909], ["O", 0.7221, 0.94, 0.7982], ["Al", 0.8407, 0.5295, 0.6642], ["O", 0.9863, 0.6721, 0.6919], ["Al", 0.1221, 0.3354, 0.7133], ["O", 0.9713, 0.4707, 0.9583], ["Mg", 0.4904, 0.1711, 0.9414], ["O", 0.1776, 0.7528, 0.8503], ["Al", 0.0076, 0.8478, 0.9463], ["O", 0.4825, 0.4869, 0.6473], ["Al", 0.1727, 0.3189, 0.8918], ["O", 0.6819, 0.4582, 0.8934], ["Mg", 0.0109, 0.8401, 0.6664], ["O", 0.4591, 0.2948, 0.7037], ["O", 0.2606, 0.1469, 0.8135], ["Mg", 0.5718, 0.2322, 0.8351], ["Al", 0.8358, 0.9527, 0.8285], ["O", 0.9549, 0.2976, 0.72], ["O", 0.227, 0.4902, 0.9105], ["O", 0.7818, 0.2711, 0.9152], ["O", 0.0198, 0.0177, 0.648], ["O", 0.8647, 0.8883, 0.7023], ["Al", 0.7802, 0.3749, 0.887], ["O", 0.8378, 0.7092, 0.9595], ["Mg", 0.546, 0.8045, 0.778], ["Al", 0.0183, 0.5977, 0.8536], ["Al", 0.3407, 0.5134, 0.666], ["O", 0.6884, 0.3774, 0.6453], ["Al", 0.2988, 0.1522, 0.8508], ["O", 0.6721, 0.8346, 0.9623], ["O", 0.8155, 0.2687, 0.7881], ["O", 0.1204, 0.4616, 0.781], ["Al", 0.5086, 0.7285, 0.8416], ["O", 0.7172, 0.2326, 0.861], ["Mg", 0.3668, 0.9029, 0.8187], ["Mg", 0.3357, 0.659, 0.8868], ["Al", 0.3269, 0.4835, 0.9423], ["O", 0.94, 0.1421, 0.8155], ["Al", 0.2812, 0.4891, 0.7712], ["Al", 0.6386, 0.2659, 0.7782], ["Mg", 0.6533, 0.9851, 0.9468], ["O", 0.3237, 0.1574, 0.6495], ["O", 0.0486, 0.013, 0.9612], ["O", 0.5053, 0.8285, 0.8737], ["Al", 0.3375, 0.108, 0.7834], ["O", 0.9268, 0.0426, 0.7572], ["O", 0.393, 0.653, 0.7535], ["Mg", 0.651, 0.6474, 0.6658], ["Mg", 0.8269, 0.6574, 0.8879], ["Al", 0.0793, 0.7597, 0.7702], ["Mg", 0.5593, 0.4741, 0.7811], ["Mg", 0.3507, 0.3977, 0.8334], ["Mg", 0.9178, 0.2653, 0.8437], ["O", 0.7172, 0.5225, 0.6914], ["Al", 0.675, 0.1071, 0.6704], ["O", 0.9802, 0.4547, 0.8323], ["O", 0.3902, 0.4696, 0.7957], ["O", 0.2492, 0.376, 0.7413], ["O", 0.317, 0.6294, 0.9593], ["Mg", 0.5586, 0.0393, 0.8812], ["O", 0.332, 0.6504, 0.6454], ["Mg", 0.3227, 0.2491, 0.7337], ["O", 0.1556, 0.992, 0.8663], ["O", 0.6721, 0.8059, 0.7462], ["O", 0.5132, 0.5421, 0.9581], ["O", 0.4094, 0.042, 0.8528], ["Mg", 0.3207, 0.9777, 0.6688], ["O", 0.2083, 0.4963, 0.6928], ["O", 0.508, 0.0035, 0.6512], ["Al", 0.7662, 0.9604, 0.7265], ["O", 0.953, 0.5355, 0.8894], ["O", 0.2197, 0.2593, 0.8613], ["Mg", 0.0513, 0.9979, 0.7279], ["O", 0.7174, 0.3409, 0.7437], ["O", 0.8367, 0.6792, 0.6463], ["O", 0.8955, 0.657, 0.845], ["O", 0.2065, 0.3355, 0.6478], ["Mg", 0.8236, 0.8298, 0.7756], ["O", 0.4731, 0.2718, 0.7657], ["O", 0.6938, 0.9941, 0.9067], ["O", 0.9796, 0.5136, 0.6469], ["O", 0.8808, 0.9898, 0.8717], ["Mg", 0.4954, 0.4342, 0.8857], ["O", 0.4393, 0.7767, 0.8136], ["Mg", 0.8268, 0.6845, 0.721], ["Al", 0.3213, 0.8752, 0.9377], ["O", 0.8133, 0.1614, 0.9626], ["O", 0.9658, 0.8016, 0.7505], ["Al", 0.6727, 0.6936, 0.9449], ["O", 0.2953, 0.7931, 0.6925], ["O", 0.6782, 0.3976, 0.8064], ["O", 0.4641, 0.3122, 0.8523], ["O", 0.4745, 0.9722, 0.9614], ["O", 0.0108, 0.3016, 0.8809], ["Mg", 0.8296, 0.9744, 0.6661], ["Al", 0.6897, 0.8585, 0.8843], ["Al", 0.1731, 0.1709, 0.6632], ["O", 0.7247, 0.0825, 0.7463], ["O", 0.2046, 0.0865, 0.7579], ["O", 0.1675, 0.8278, 0.6455], ["O", 0.1975, 0.33, 0.9626], ["Al", 0.8133, 0.3153, 0.9507], ["O", 0.2455, 0.7478, 0.9105], ["O", 0.9553, 0.9111, 0.8116], ["Mg", 0.0914, 0.5552, 0.9219], ["Mg", 0.2763, 0.6535, 0.7228], ["Mg", 0.0808, 0.8592, 0.83], ["O", 0.665, 0.817, 0.6465], ["O", 0.7135, 0.6523, 0.7964], ["O", 0.9835, 0.8426, 0.9088]]}, "structure_after_r2scan": {"lattice_angstrom": [[9.567, 5.524, 0.0], [-9.567, 5.524, 0.0], [0.0, 0.0, 46.206]], "sites_fractional": [["Ga", 0.9959, 0.5002, 0.6076], ["Ga", 0.1669, 0.8318, 0.6062], ["Ga", 0.003, 0.003, 0.6064], ["Ga", 0.1713, 0.3365, 0.6077], ["Ga", 0.3347, 0.6665, 0.6053], ["Ga", 0.3333, 0.1649, 0.6076], ["Ga", 0.4976, 0.4975, 0.6067], ["Ga", 0.6671, 0.8312, 0.6069], ["Ga", 0.5035, 0.0022, 0.6085], ["Ga", 0.6733, 0.3412, 0.6063], ["Ga", 0.8342, 0.669, 0.6059], ["Ga", 0.8335, 0.1657, 0.6082], ["N", 0.1663, 0.6645, 0.5929], ["N", 0.3369, 0.001, 0.5939], ["N", 0.1694, 0.1689, 0.5934], ["N", 0.3341, 0.5, 0.5923], ["N", 0.5019, 0.8364, 0.5936], ["N", 0.4989, 0.331, 0.5936], ["N", 0.6647, 0.6638, 0.5928], ["N", 0.8349, 0.9997, 0.5934], ["N", 0.6682, 0.1693, 0.594], ["N", 0.8366, 0.5053, 0.5915], ["N", 0.0017, 0.8366, 0.5929], ["N", 0.0016, 0.3336, 0.5949], ["Ga", 0.1661, 0.6659, 0.551], ["Ga", 0.3344, 0.0005, 0.5514], ["Ga", 0.1673, 0.1672, 0.5511], ["Ga", 0.3334, 0.4997, 0.5506], ["Ga", 0.5005, 0.8343, 0.5512], ["Ga", 0.4998, 0.3329, 0.5513], ["Ga", 0.6663, 0.6661, 0.5509], ["Ga", 0.8336, 0.0, 0.5512], ["Ga", 0.6667, 0.1668, 0.5516], ["Ga", 0.834, 0.5009, 0.5504], ["Ga", 0.0001, 0.8338, 0.5509], ["Ga", 0.0003, 0.3335, 0.5519], ["N", 0.0, 0.5, 0.5372], ["N", 0.1667, 0.8333, 0.5372], ["N", 0.0, 0.0, 0.5372], ["N", 0.1667, 0.3333, 0.5372], ["N", 0.3333, 0.6667, 0.5372], ["N", 0.3333, 0.1667, 0.5372], ["N", 0.5, 0.5, 0.5372], ["N", 0.6667, 0.8333, 0.5372], ["N", 0.5, 0.0, 0.5372], ["N", 0.6667, 0.3333, 0.5372], ["N", 0.8333, 0.6667, 0.5372], ["N", 0.8333, 0.1667, 0.5372], ["Ga", 0.0, 0.5, 0.4948], ["Ga", 0.1667, 0.8333, 0.4948], ["Ga", 0.0, 0.0, 0.4948], ["Ga", 0.1667, 0.3333, 0.4948], ["Ga", 0.3333, 0.6667, 0.4948], ["Ga", 0.3333, 0.1667, 0.4948], ["Ga", 0.5, 0.5, 0.4948], ["Ga", 0.6667, 0.8333, 0.4948], ["Ga", 0.5, 0.0, 0.4948], ["Ga", 0.6667, 0.3333, 0.4948], ["Ga", 0.8333, 0.6667, 0.4948], ["Ga", 0.8333, 0.1667, 0.4948], ["N", 0.1667, 0.6667, 0.481], ["N", 0.3333, 1.0, 0.481], ["N", 0.1667, 0.1667, 0.481], ["N", 0.3333, 0.5, 0.481], ["N", 0.5, 0.8333, 0.481], ["N", 0.5, 0.3333, 0.481], ["N", 0.6667, 0.6667, 0.481], ["N", 0.8333, 1.0, 0.481], ["N", 0.6667, 0.1667, 0.481], ["N", 0.8333, 0.5, 0.481], ["N", 0.0, 0.8333, 0.481], ["N", 1.0, 0.3333, 0.481], ["Ga", 0.1667, 0.6667, 0.4386], ["Ga", 0.3333, 1.0, 0.4386], ["Ga", 0.1667, 0.1667, 0.4386], ["Ga", 0.3333, 0.5, 0.4386], ["Ga", 0.5, 0.8333, 0.4386], ["Ga", 0.5, 0.3333, 0.4386], ["Ga", 0.6667, 0.6667, 0.4386], ["Ga", 0.8333, 1.0, 0.4386], ["Ga", 0.6667, 0.1667, 0.4386], ["Ga", 0.8333, 0.5, 0.4386], ["Ga", 0.0, 0.8333, 0.4386], ["Ga", 1.0, 0.3333, 0.4386], ["N", 0.0, 0.5, 0.4247], ["N", 0.1667, 0.8333, 0.4247], ["N", 0.0, 0.0, 0.4247], ["N", 0.1667, 0.3333, 0.4247], ["N", 0.3333, 0.6667, 0.4247], ["N", 0.3333, 0.1667, 0.4247], ["N", 0.5, 0.5, 0.4247], ["N", 0.6667, 0.8333, 0.4247], ["N", 0.5, 0.0, 0.4247], ["N", 0.6667, 0.3333, 0.4247], ["N", 0.8333, 0.6667, 0.4247], ["N", 0.8333, 0.1667, 0.4247], ["Ga", 0.0, 0.5, 0.3824], ["Ga", 0.1667, 0.8333, 0.3824], ["Ga", 0.0, 0.0, 0.3824], ["Ga", 0.1667, 0.3333, 0.3824], ["Ga", 0.3333, 0.6667, 0.3824], ["Ga", 0.3333, 0.1667, 0.3824], ["Ga", 0.5, 0.5, 0.3824], ["Ga", 0.6667, 0.8333, 0.3824], ["Ga", 0.5, 0.0, 0.3824], ["Ga", 0.6667, 0.3333, 0.3824], ["Ga", 0.8333, 0.6667, 0.3824], ["Ga", 0.8333, 0.1667, 0.3824], ["N", 0.1667, 0.6667, 0.3685], ["N", 0.3333, 1.0, 0.3685], ["N", 0.1667, 0.1667, 0.3685], ["N", 0.3333, 0.5, 0.3685], ["N", 0.5, 0.8333, 0.3685], ["N", 0.5, 0.3333, 0.3685], ["N", 0.6667, 0.6667, 0.3685], ["N", 0.8333, 1.0, 0.3685], ["N", 0.6667, 0.1667, 0.3685], ["N", 0.8333, 0.5, 0.3685], ["N", 0.0, 0.8333, 0.3685], ["N", 1.0, 0.3333, 0.3685], ["H", 0.3333, 1.0, 0.3465], ["H", 0.1667, 0.1667, 0.3465], ["H", 0.3333, 0.5, 0.3465], ["H", 0.5, 0.8333, 0.3465], ["H", 0.6667, 0.6667, 0.3465], ["H", 0.6667, 0.1667, 0.3465], ["H", 0.8333, 0.5, 0.3465], ["H", 0.0, 0.8333, 0.3465], ["H", 1.0, 0.3333, 0.3465], ["Ga", 0.9988, 0.4992, 0.9994], ["Ga", 0.1666, 0.8354, 0.0001], ["Ga", 0.0034, 0.0042, 0.0006], ["Ga", 0.168, 0.3339, 0.0018], ["Ga", 0.3327, 0.662, 0.9988], ["Ga", 0.3318, 0.1662, 0.9994], ["Ga", 0.5004, 0.504, 0.9993], ["Ga", 0.6663, 0.8336, 0.0012], ["Ga", 0.4946, 0.9955, 0.0011], ["Ga", 0.6604, 0.3304, 0.0006], ["Ga", 0.832, 0.6677, 0.9999], ["Ga", 0.8315, 0.1655, 0.0019], ["N", 0.1661, 0.6672, 0.0126], ["N", 0.3309, 0.0003, 0.0142], ["N", 0.1677, 0.167, 0.015], ["N", 0.3352, 0.4997, 0.0148], ["N", 0.4973, 0.8292, 0.0142], ["N", 0.497, 0.3356, 0.0132], ["N", 0.667, 0.6665, 0.014], ["N", 0.835, 0.0, 0.0142], ["N", 0.6616, 0.1637, 0.0148], ["N", 0.8316, 0.5006, 0.0132], ["N", 0.9991, 0.8332, 0.0136], ["N", 0.0003, 0.3342, 0.0141], ["Ga", 0.1669, 0.6667, 0.0555], ["Ga", 0.3331, 0.0003, 0.0563], ["Ga", 0.1672, 0.1667, 0.0565], ["Ga", 0.3342, 0.5004, 0.0564], ["Ga", 0.4992, 0.8323, 0.0562], ["Ga", 0.4992, 0.3339, 0.0558], ["Ga", 0.6665, 0.6662, 0.0562], ["Ga", 0.8339, 0.0, 0.0564], ["Ga", 0.6655, 0.1662, 0.0565], ["Ga", 0.8333, 0.5003, 0.0558], ["Ga", 0.9999, 0.8332, 0.056], ["Ga", 0.0004, 0.3338, 0.0563], ["N", 0.0, 0.5, 0.0701], ["N", 0.1667, 0.8333, 0.0701], ["N", 0.0, 0.0, 0.0701], ["N", 0.1667, 0.3333, 0.0701], ["N", 0.3333, 0.6667, 0.0701], ["N", 0.3333, 0.1667, 0.0701], ["N", 0.5, 0.5, 0.0701], ["N", 0.6667, 0.8333, 0.0701], ["N", 0.5, 0.0, 0.0701], ["N", 0.6667, 0.3333, 0.0701], ["N", 0.8333, 0.6667, 0.0701], ["N", 0.8333, 0.1667, 0.0701], ["Ga", 0.0, 0.5, 0.1124], ["Ga", 0.1667, 0.8333, 0.1124], ["Ga", 0.0, 0.0, 0.1124], ["Ga", 0.1667, 0.3333, 0.1124], ["Ga", 0.3333, 0.6667, 0.1124], ["Ga", 0.3333, 0.1667, 0.1124], ["Ga", 0.5, 0.5, 0.1124], ["Ga", 0.6667, 0.8333, 0.1124], ["Ga", 0.5, 0.0, 0.1124], ["Ga", 0.6667, 0.3333, 0.1124], ["Ga", 0.8333, 0.6667, 0.1124], ["Ga", 0.8333, 0.1667, 0.1124], ["N", 0.1667, 0.6667, 0.1263], ["N", 0.3333, 1.0, 0.1263], ["N", 0.1667, 0.1667, 0.1263], ["N", 0.3333, 0.5, 0.1263], ["N", 0.5, 0.8333, 0.1263], ["N", 0.5, 0.3333, 0.1263], ["N", 0.6667, 0.6667, 0.1263], ["N", 0.8333, 1.0, 0.1263], ["N", 0.6667, 0.1667, 0.1263], ["N", 0.8333, 0.5, 0.1263], ["N", 0.0, 0.8333, 0.1263], ["N", 1.0, 0.3333, 0.1263], ["Ga", 0.1667, 0.6667, 0.1686], ["Ga", 0.3333, 1.0, 0.1686], ["Ga", 0.1667, 0.1667, 0.1686], ["Ga", 0.3333, 0.5, 0.1686], ["Ga", 0.5, 0.8333, 0.1686], ["Ga", 0.5, 0.3333, 0.1686], ["Ga", 0.6667, 0.6667, 0.1686], ["Ga", 0.8333, 1.0, 0.1686], ["Ga", 0.6667, 0.1667, 0.1686], ["Ga", 0.8333, 0.5, 0.1686], ["Ga", 0.0, 0.8333, 0.1686], ["Ga", 1.0, 0.3333, 0.1686], ["N", 0.0, 0.5, 0.1825], ["N", 0.1667, 0.8333, 0.1825], ["N", 0.0, 0.0, 0.1825], ["N", 0.1667, 0.3333, 0.1825], ["N", 0.3333, 0.6667, 0.1825], ["N", 0.3333, 0.1667, 0.1825], ["N", 0.5, 0.5, 0.1825], ["N", 0.6667, 0.8333, 0.1825], ["N", 0.5, 0.0, 0.1825], ["N", 0.6667, 0.3333, 0.1825], ["N", 0.8333, 0.6667, 0.1825], ["N", 0.8333, 0.1667, 0.1825], ["Ga", 0.0, 0.5, 0.2248], ["Ga", 0.1667, 0.8333, 0.2248], ["Ga", 0.0, 0.0, 0.2248], ["Ga", 0.1667, 0.3333, 0.2248], ["Ga", 0.3333, 0.6667, 0.2248], ["Ga", 0.3333, 0.1667, 0.2248], ["Ga", 0.5, 0.5, 0.2248], ["Ga", 0.6667, 0.8333, 0.2248], ["Ga", 0.5, 0.0, 0.2248], ["Ga", 0.6667, 0.3333, 0.2248], ["Ga", 0.8333, 0.6667, 0.2248], ["Ga", 0.8333, 0.1667, 0.2248], ["N", 0.1667, 0.6667, 0.2387], ["N", 0.3333, 1.0, 0.2387], ["N", 0.1667, 0.1667, 0.2387], ["N", 0.3333, 0.5, 0.2387], ["N", 0.5, 0.8333, 0.2387], ["N", 0.5, 0.3333, 0.2387], ["N", 0.6667, 0.6667, 0.2387], ["N", 0.8333, 1.0, 0.2387], ["N", 0.6667, 0.1667, 0.2387], ["N", 0.8333, 0.5, 0.2387], ["N", 0.0, 0.8333, 0.2387], ["N", 1.0, 0.3333, 0.2387], ["H", 0.3333, 1.0, 0.2608], ["H", 0.1667, 0.1667, 0.2608], ["H", 0.3333, 0.5, 0.2608], ["H", 0.5, 0.8333, 0.2608], ["H", 0.6667, 0.6667, 0.2608], ["H", 0.6667, 0.1667, 0.2608], ["H", 0.8333, 0.5, 0.2608], ["H", 0.0, 0.8333, 0.2608], ["H", 1.0, 0.3333, 0.2608], ["O", 0.328, 0.1621, 0.9595], ["O", 0.1388, 0.1947, 0.6993], ["Mg", 0.8736, 0.1594, 0.902], ["O", 0.9421, 0.5948, 0.7863], ["O", 0.1646, 0.7312, 0.7425], ["O", 0.8118, 0.1334, 0.647], ["Al", 0.7732, 0.2419, 0.7238], ["Al", 0.6141, 0.403, 0.7212], ["Al", 0.9618, 0.4446, 0.7932], ["O", 0.684, 0.719, 0.906], ["O", 0.1849, 0.8663, 0.7979], ["O", 0.1647, 0.9552, 0.6973], ["O", 0.6778, 0.9751, 0.6923], ["Al", 0.0249, 0.0022, 0.8873], ["Mg", 0.2544, 0.8959, 0.8807], ["O", 0.4052, 0.0501, 0.9115], ["Mg", 0.5148, 0.3347, 0.6642], ["Al", 0.1915, 0.1842, 0.9435], ["O", 0.6602, 0.3214, 0.961], ["Al", 0.145, 0.7972, 0.71], ["O", 0.6331, 0.5496, 0.7404], ["O", 0.3427, 0.3404, 0.9195], ["Al", 0.8051, 0.5844, 0.8096], ["O", 0.6757, 0.2274, 0.6925], ["O", 0.1575, 0.8449, 0.9588], ["Al", 0.8205, 0.1122, 0.7795], ["O", 0.4916, 0.1141, 0.7947], ["O", 0.6806, 0.8056, 0.8465], ["Mg", 0.4997, 0.8141, 0.6706], ["O", 0.0792, 0.1481, 0.9119], ["Mg", 0.5289, 0.6391, 0.7294], ["O", 0.4072, 0.5606, 0.8582], ["O", 0.4855, 0.6415, 0.6892], ["Mg", 0.1601, 0.647, 0.664], ["Mg", 0.0729, 0.0999, 0.7899], ["O", 0.7149, 0.9464, 0.7973], ["Al", 0.8408, 0.5335, 0.6643], ["O", 0.9865, 0.6758, 0.6919], ["Al", 0.1147, 0.3378, 0.7122], ["O", 0.9743, 0.4749, 0.9594], ["Mg", 0.4936, 0.2608, 0.9314], ["O", 0.1779, 0.7161, 0.8595], ["Al", 0.0034, 0.8507, 0.946], ["O", 0.4827, 0.4893, 0.647], ["Al", 0.1645, 0.3215, 0.8911], ["O", 0.6224, 0.4021, 0.9004], ["Mg", 0.0107, 0.8431, 0.6664], ["O", 0.4547, 0.3074, 0.7033], ["O", 0.2536, 0.1535, 0.8127], ["Mg", 0.5703, 0.2339, 0.8335], ["Al", 0.8264, 0.9577, 0.8279], ["O", 0.9453, 0.2957, 0.7168], ["O", 0.2322, 0.4912, 0.9107], ["O", 0.7899, 0.2744, 0.9147], ["O", 0.0214, 0.0213, 0.6477], ["O", 0.8646, 0.8913, 0.7019], ["Al", 0.7513, 0.3623, 0.8886], ["O", 0.8349, 0.7105, 0.9591], ["Mg", 0.541, 0.8074, 0.7778], ["Al", 0.0036, 0.5902, 0.8551], ["Al", 0.3397, 0.5149, 0.6659], ["O", 0.6899, 0.3844, 0.6445], ["Al", 0.2994, 0.1499, 0.8498], ["O", 0.6696, 0.8368, 0.9613], ["O", 0.8078, 0.2715, 0.7869], ["O", 0.1151, 0.4657, 0.7809], ["Al", 0.4975, 0.7296, 0.8415], ["O", 0.7033, 0.2273, 0.8613], ["Mg", 0.3652, 0.9119, 0.816], ["Mg", 0.3046, 0.6624, 0.8831], ["Al", 0.3295, 0.4761, 0.9423], ["O", 0.9322, 0.1483, 0.8145], ["Al", 0.2751, 0.4926, 0.7707], ["Al", 0.6394, 0.2751, 0.7769], ["Mg", 0.6502, 0.9905, 0.946], ["O", 0.3248, 0.1594, 0.6493], ["O", 0.0409, 0.0151, 0.9608], ["O", 0.4945, 0.8268, 0.8736], ["Al", 0.3438, 0.1374, 0.7822], ["O", 0.9223, 0.0483, 0.7559], ["O", 0.3897, 0.6557, 0.7531], ["Mg", 0.6503, 0.6494, 0.6659], ["Mg", 0.8256, 0.6636, 0.888], ["Al", 0.0727, 0.7564, 0.7703], ["Mg", 0.5594, 0.4849, 0.7809], ["Mg", 0.3411, 0.3945, 0.8315], ["Mg", 0.9044, 0.267, 0.8428], ["O", 0.7152, 0.5248, 0.6911], ["Al", 0.6725, 0.1058, 0.6697], ["O", 0.9624, 0.4546, 0.8313], ["O", 0.3849, 0.4706, 0.7941], ["O", 0.2377, 0.3792, 0.7407], ["O", 0.3028, 0.6091, 0.9609], ["Mg", 0.5476, 0.0389, 0.8814], ["O", 0.3312, 0.6516, 0.6451], ["Mg", 0.3134, 0.2561, 0.7319], ["O", 0.1465, 0.9891, 0.8645], ["O", 0.6693, 0.8127, 0.7459], ["O", 0.5134, 0.5432, 0.9581], ["O", 0.3962, 0.0388, 0.8512], ["Mg", 0.3205, 0.9776, 0.6687], ["O", 0.2048, 0.4993, 0.6919], ["O", 0.5066, 0.0014, 0.6502], ["Al", 0.7659, 0.9669, 0.7265], ["O", 0.9007, 0.5319, 0.8871], ["O", 0.2334, 0.2655, 0.8639], ["Mg", 0.0487, 0.0002, 0.7277], ["O", 0.7137, 0.3451, 0.742], ["O", 0.8375, 0.6827, 0.6461], ["O", 0.9041, 0.672, 0.8423], ["O", 0.2074, 0.3371, 0.6476], ["Mg", 0.8192, 0.8335, 0.7751], ["O", 0.4757, 0.2896, 0.7636], ["O", 0.6887, 0.9957, 0.9057], ["O", 0.979, 0.5173, 0.6467], ["O", 0.8765, 0.9923, 0.8709], ["Mg", 0.4664, 0.4203, 0.8827], ["O", 0.4336, 0.7814, 0.8129], ["Mg", 0.8278, 0.6886, 0.7208], ["Al", 0.3291, 0.9163, 0.9381], ["O", 0.8084, 0.166, 0.9628], ["O", 0.9663, 0.8075, 0.7502], ["Al", 0.6708, 0.6958, 0.9442], ["O", 0.294, 0.7965, 0.6923], ["O", 0.6757, 0.4024, 0.8053], ["O", 0.4637, 0.3145, 0.8483], ["O", 0.4701, 0.9594, 0.9619], ["O", 0.0091, 0.3041, 0.8781], ["Mg", 0.8297, 0.9768, 0.6663], ["Al", 0.68, 0.8581, 0.8837], ["Al", 0.1751, 0.1732, 0.6633], ["O", 0.7195, 0.0873, 0.7453], ["O", 0.2049, 0.0939, 0.7574], ["O", 0.1668, 0.8298, 0.6453], ["O", 0.1941, 0.3263, 0.9626], ["Al", 0.8139, 0.3218, 0.9499], ["O", 0.2594, 0.77, 0.915], ["O", 0.9464, 0.9203, 0.8102], ["Mg", 0.1482, 0.5889, 0.9355], ["Mg", 0.2729, 0.6561, 0.7227], ["Mg", 0.0629, 0.8643, 0.8289], ["O", 0.6652, 0.8185, 0.6463], ["O", 0.7126, 0.6583, 0.7964], ["O", 0.9826, 0.8487, 0.9085]]}, "definitions": "The barrier for holes is the channel's valence edge less the insulator's, and that for electrons is the insulator's conduction edge less the channel's. By our own rule, the glass's valence edge passes over one filled level for every 20 anions, which in oxides usually puts it 0.2 to 0.7 eV under the highest, and with nitrogen can put it further. Its conduction edge passes over up to as many empty levels that are spread over fewer than ten atoms.", "run_times": ["r²SCAN and HSE06 on the channel's crystal (4 atoms): 11 s on 16 vCPUs (Intel Xeon).", "melt, quench and vibrations of the glass with PET-MAD, 6 runs (126 atoms): 1,269 to 2,663 s each on 4 vCPUs (AMD EPYC, Intel Xeon).", "r²SCAN relaxation of the glass in the DFT code, 6 runs (126 atoms): 90 to 244 s each on 16 vCPUs (AMD EPYC, Intel Xeon).", "levels of the glass in the DFT code, once with HSE06 and twice with dielectric-dependent PBE0, 6 runs (126 atoms): 185 to 324 s each on 16 vCPUs (AMD EPYC).", "melt and quench of the insulator on the channel with PET-MAD, 10 runs (312 atoms): 692 to 1,332 s each on 16 vCPUs (AMD EPYC, Intel Xeon).", "r²SCAN relaxation of the stack in the DFT code, 10 runs (402 atoms): 285 to 746 s each on 16 vCPUs (AMD EPYC, Intel Xeon)."]}